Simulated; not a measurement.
{"formula": "Tb2MgPd2", "space_group": "P4/mbm", "property": "plasma frequency and Fermi velocity", "method": {"name": "r²SCAN", "program": "Our DFT code and BoltzTraP2 26.3.1", "known_error": "In our tests on 28 metals, its plasma frequencies missed the measured ones by 13% in the median and were mostly too high, most of all in the magnets Fe and FeSn, at 1.7 and 2.6 times the measured."}, "notes": ["BoltzTraP2 interpolated the bands from 252 irreducible k-points. The sums over the Fermi surface are at 300 K, without spin–orbit coupling. The plasma frequency is Drude's, unscreened. All electrons are taken to have one mean free path λ, which isn't calculated. Correlations that make electrons heavier are left out.", "The remaining notes are on the crystal's structure and ground state.", "Tb is calculated as trivalent, with its 4f electrons held in the core, so their moment and levels are left out. Its PAW file is pslibrary's, regenerated with an added f projector that was set by agreement with VASP."], "structure": {"cell": {"a": 7.661, "c": 3.783}, "sites": [["Tb", "4g", 0.1693, 0.6693, 0], ["Mg", "2b", 0, 0, 0.5], ["Pd", "4h", 0.3685, 0.8685, 0.5]], "relaxed_in": "r²SCAN", "starting_structure": "a measured one from the Crystallography Open Database"}, "values": {"plasma_frequency_eV": 3.81, "rms_fermi_velocity_1e5_m_per_s": 4.14, "resistivity_times_mean_free_path_1e-16_ohm_m2": 15.6, "lowest_plasma_frequency_eV": 3.29, "highest_plasma_frequency_eV": 4.04, "resistivity_times_mean_free_path_along_best_axis_1e-16_ohm_m2": 15.3, "resistivity_times_mean_free_path_along_worst_axis_1e-16_ohm_m2": 16.3}, "ground_state": {"method": "r²SCAN", "program": "our DFT code", "energy_above_hull_meV_per_atom": 0, "magnetic_order_without_4f_moments": "none"}, "notes_on_the_results": {"notes": ["The plasma frequency is 4.04 eV in the ab plane and 3.29 along c, with a root mean square of 3.81. On their own k-mesh, these sums have 0.72 states per eV and atom at the Fermi level.", "The resistivity times λ is 15.3 × 10⁻¹⁶ Ω m² in the ab plane and 16.3 along c, with a harmonic mean of 15.6."]}, "run_times": {"this_property": ["Our DFT code, r²SCAN single point with band energies (10 atoms, 192 k-points, bands at 48 k-points): 22 s on 4 vCPUs (AMD EPYC).", "Our DFT code, r²SCAN single point with band energies, 4 runs (10 atoms, 192 k-points): from 11 s (bands at 106 k-points) to 16 s (bands at 320 k-points) on 16 vCPUs (AMD EPYC), summing to 53 s.", "BoltzTraP2, band interpolation and Boltzmann transport, 3 runs (10 atoms, 7 bands): from 3 s (48 irreducible k-points) to 5 s (252 irreducible k-points) on 4 vCPUs (AMD EPYC), summing to 12 s.", "Together these used 16 vCPU-minutes."]}}